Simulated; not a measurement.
{"formula": "MnCoSi", "space_group": "Pnma", "property": "optical response and colour of a metal", "method": {"name": "r²SCAN", "program": "dft", "known_error": "In our tests on 21 metals, its reflectance near 633 nm missed the measured one by 4 percentage points in the median, but by 19 to 28 in copper, TiN and AuAl₂, and in an earlier test by 38 in VN."}, "notes": ["The spectrum is that of independent particles, without local fields or spin–orbit coupling. The free electrons' damping isn't calculated, but taken as 0.1 eV. The transitions between bands are smeared by 0.1 eV, and their lifetimes, which would smooth peaks and dips, are left out.", "A reflectance is a flat surface's at normal incidence, and the colour is that of its mirror reflection in daylight. They and ε are means over polarisations. The film is free-standing and has that mean ε, and the sunlight is AM1.5G. The sphere is far smaller than the wavelength, and a value for a range is a mean over photon energy.", "These are the figures of the magnetic order that is given, and can change much with that order. The plasma energy and colour can be far off if the moments are false.", "The lowest plasmon is taken as the first energy at which ε₁ rises through zero with an ε₂ under 2, or under 5 if that zero is sharp. The strongest peak of energy loss can lie far higher. Over 8 eV ε₁ often grazes zero, so the plasmon can be many eV wide, and another zero could have counted. Its energy hasn't been tested against measurement.", "The remaining notes are on the crystal's structure and ground state.", "r²SCAN can give a metal moments that are too large, or that the real one lacks, and can choose the wrong order.", "r²SCAN's large moments on Mn made several metals' volumes over 5% too large in our tests."], "structure": {"cell": {"a": 5.766, "b": 3.698, "c": 6.749}, "sites": [["Mn", "4c", 0.017, 0.25, 0.187], ["Co", "4c", 0.1612, 0.25, 0.5583], ["Si", "4c", 0.2755, 0.25, 0.8783]], "relaxed_in": "r²SCAN", "starting_structure": "a measured one from the Crystallography Open Database"}, "values": {"unscreened_plasma_energy_of_free_electrons_eV": 3.06, "least_unscreened_plasma_energy_over_polarisations_eV": 2.82, "polarisation_of_plasmon_and_onset": "along c", "lowest_plasmon_eV": 20.87, "interband_onset_eV": null, "reflectance_percent": {"450 nm": 51, "550 nm": 54, "633 nm": 54, "650 nm": 54}, "permittivity_at_633_nm": {"ε1": 5.6, "ε2": 25}, "interband_ε2": {"0.5 eV": 16, "0.75 eV": 20, "1 eV": 27, "1.25 eV": 28, "1.5 eV": 29, "2 eV": 25, "3 eV": 13, "5 eV": 8.7}, "colour_CIELAB": {"L*": 79, "a*": -2, "b*": 3, "C*": 3}, "sunlight_absorbed_by_an_opaque_piece_percent": 46, "daylight_through_a_10_nm_film_percent": 19, "width_of_hyperbolic_range_eV": 0.0, "absorption_of_a_small_sphere_in_water_um2_per_um3": {"400 to 700 nm": 14, "700 to 1350 nm": 3.8}, "mean_interband_ε2_from_800_to_2500_nm": 24}, "ground_state": {"method": "r²SCAN", "program": "dft", "energy_above_hull_meV_per_atom": 0, "magnetic_order": "ferromagnetic"}, "notes_on_the_results": {"notes": ["The free electrons' plasma energy is 3.06 eV (3.1 along a, 2.8 along b and 3.2 along c). The plasmon is given for light polarised along c, where the crystal conducts best. That polarisation's ε₁ first rises through zero at 0.52 eV, but with an ε₂ of 21 that is too damped to count as a plasmon. The lowest zero that is sharp, or has little loss, is the plasmon at 20.87 eV.", "Up to 8 eV, the mean ε₂ of the transitions between bands has a local peak of 29 at 1.4 eV. For light polarised along c, the ε₂ of the transitions between bands is already over 1 at 0.3 eV, the lowest energy that is looked at, so no onset is given. A clear window, in which it stays under 1 just above the plasmon, is looked for only where the plasmon lies under 5 eV.", "At 633 nm, depending on the polarisation, it reflects 54% along a, 52% along b and 57% along c, a contrast of 5 points.", "The absorption of a small sphere of it in water has no strong, clear peak between 0.5 and 5 eV, but rises to 44 μm² per μm³ by 5 eV. The sphere's plasmon needs ε₁ near −3.5 and a small ε₂.", "From 6.78 eV to 7.87 eV, ε₁ is negative for one polarisation and positive for another, and that is the widest of several such stretches. But to count as hyperbolic it has to be larger in size than ε₂ in both, and no such range is 0.05 eV wide. Within that stretch it comes nearest at 7.68 eV, where ε is 0.14 + 7.0i along a, −0.42 + 6.4i along b and 0.43 + 6.6i along c."]}, "run_times": {"this_property": ["r²SCAN single point with independent-particle optics (12 atoms, 600 k-points, 87 empty bands, spin-polarised): 47 min on 16 vCPUs (AMD EPYC)."]}}